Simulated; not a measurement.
{"formula": "YAgIn2", "space_group": "P4/mmm", "property": "plasma frequency and Fermi velocity", "method": {"name": "r²SCAN", "program": "The DFT code and BoltzTraP2 26.3.1", "known_error": "In our tests on 28 metals, its plasma frequencies missed the measured ones by 13% in the median and were mostly too high, most of all in the magnets Fe and FeSn, at 1.7 and 2.6 times the measured."}, "notes": ["BoltzTraP2 interpolated the bands from 210 irreducible k-points. The sums over the Fermi surface are at 300 K, without spin–orbit coupling. The plasma frequency is Drude's, unscreened. All electrons are taken to have one mean free path λ, which isn't calculated. Correlations that make electrons heavier are left out."], "caution": "The crystal's structure or ground state is in some doubt; see the notes after the results.", "structure": {"cell": {"a": 4.525, "c": 4.518}, "sites": [["Y", "1a", 0, 0, 0], ["Ag", "1c", 0.5, 0.5, 0], ["In", "2e", 0, 0.5, 0.5]], "relaxed_in": "r²SCAN", "starting_structure": "a calculated one from the Alexandria database"}, "values": {"plasma_frequency_eV": 5.8, "rms_fermi_velocity_1e5_m_per_s": 7.22, "resistivity_times_mean_free_path_1e-16_ohm_m2": 11.4, "lowest_plasma_frequency_eV": 5.2, "highest_plasma_frequency_eV": 6.08, "resistivity_times_mean_free_path_along_best_axis_1e-16_ohm_m2": 10.4, "resistivity_times_mean_free_path_along_worst_axis_1e-16_ohm_m2": 13.8}, "ground_state": {"method": "r²SCAN", "program": "dft", "energy_above_hull_meV_per_atom": 50, "magnetic_order": "none"}, "notes_on_the_results": {"notes": ["The plasma frequency is 6.08 eV in the ab plane and 5.20 along c, with a root mean square of 5.80. On their own k-mesh, these sums have 0.57 states per eV and atom at the Fermi level.", "The resistivity times λ is 10.4 × 10⁻¹⁶ Ω m² in the ab plane and 13.8 along c, with a harmonic mean of 11.4.", "The remaining notes are on the crystal's structure and ground state.", "Another structure of this formula, one from Alexandria in space group I4/mmm, lies 47 meV per atom below the crystal."]}, "run_times": {"this_property": ["r²SCAN single point with band energies, 3 runs (4 atoms, 432 k-points): from 5 s (bands at 90 k-points) to 10 s (bands at 320 k-points) on 4 vCPUs (AMD EPYC), summing to 24 s.", "BoltzTraP2, band interpolation and Boltzmann transport, 2 runs (4 atoms, 4 bands): 11 s (90 irreducible k-points) and 12 s (210 irreducible k-points) on 4 vCPUs (AMD EPYC).", "Together these used 3.1 vCPU-minutes."]}}